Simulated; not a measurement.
{"title": "HCl splitting its H–Cl bond, from starts over Ga and AsH, on bare In₀.₅Ga₀.₅As(110) (after 1 HCl)", "sort": "an anion's further protonation", "process": "chemical etching, by neutral molecules or atoms in a vacuum, with no ions, light or solvent", "equation": "*AsH + HCl(g) → Cl (on 1 In) + *AsH–H", "notation": "A star marks an atom that is bound to the rest of the solid, a dot a dangling bond, and (g) one molecule or atom in the gas. A cation is written with every halogen that touches it, shared ones included, and without its other anions, so that isn't its valence.", "surface": "bare In₀.₅Ga₀.₅As(110). The surface had already been through *Ga + *As + HCl(g) → *Ga–Cl + *As–H. Each earlier step gave the lowest such product that a search found, whatever its barrier.", "molecules": ["HCl, hydrogen chloride"], "series": [{"series": "A molecule parts over two of the surface's atoms (the etchant: HCl; the proton's relay: none; the earlier steps: 1 × HCl on one anion; the atoms to which its halves are drawn: a cation and AsH)", "what_changes": "the surface and its site", "here": "bare In₀.₅Ga₀.₅As(110); Ga and AsH"}, {"series": "A molecule parts over two of the surface's atoms (the etchant: HX; the proton's relay: none; the surface: bare In₀.₅Ga₀.₅As(110); the earlier steps: 1 × HX on one As; the atoms to which its halves are drawn: Ga and AsH)", "what_changes": "the halogen X", "here": "Cl"}], "method": {"slab": "The slab was cut from the bulk crystal, with 5 atomic layers and a bare, relaxed back. The lowest 2 are held. For this record DFT relaxed all but the 24 held atoms of the slab's 62 (Ga₁₅In₁₅As₃₀HCl), in a periodic cell of 10.16 by 14.35 Å at 90° (1.46 nm²) that is 25 Å high. The cell's sides and the held atoms' places were set beforehand, with our DFT code, another plane-wave PAW code.", "dft": "Plane-wave PAW DFT in VASP 6.6.1, with a cutoff of 500 eV, a 2×2 mesh of k-points shifted from Γ by 0.5 and 0.5 of a step, Gaussian smearing of 0.01 eV and a dipole correction. Each gas is one molecule in a box, at the same cutoff. The PAW datasets are VASP's As_GW, As_d, Cl_h, Ga_d, H_GW and In_d, whose projectors are applied in real space on slabs. Of an element's two, the one with the d shell as valence is for its atoms in the bonds that the search named, those that leave, those bound to N, O or F before the step, and a gas's. Structures were converged on r²SCAN+rVV10's own forces, to 0.03 eV/Å unless a doubt says otherwise, by our optimiser, in which a learned potential only chooses the next point. A few later relaxations took BFGS steps instead. Each energy is then a single point from a fresh start, with its total moment held at a whole number. Where a closed shell on a slab had orbitals that polarise easily, or a narrow gap, a start with opposed moments was tried too, and a triplet if that won, if the gap was narrow or, in r²SCAN+rVV10, if one atom had filled and empty levels close together. A molecule with a small gap was tried at other total moments. Other methods began from r²SCAN+rVV10's moments, and on a slab kept an open shell's total. The lowest state is given, and that search can miss a lower one. The values in HSE06-D3(BJ), rev-vdW-DF2 and RPBE are such single points on r²SCAN+rVV10's structures, and not those methods' own minima or saddles. RPBE has no dispersion term, so can put a state that dispersion binds, as it does a large adsorbed molecule, far too high. Short launches in RPBE start each run, seed its spins, and print the charges of r²SCAN+rVV10's orbitals, which they then hold still. Their energies and forces, of which VASP can warn, aren't used. HSE06's exact exchange is on VASP's coarser grid (PRECFOCK = Fast), which by an estimate puts about 1% of such cases off by 0.02 to 0.05 eV, or over 10% of a small value.", "search": "Paths were searched with the potential PET-MAD (PET-MAD-S 1.6, learned from r²SCAN without spin), with D3(BJ) added. From 2 choices of reacting atoms it relaxed 112 poses with the bonds half made, tried to climb from 5 of them to saddles, and drove the bonds from 10 other starts, and found 5 paths, repeats included. 6 of the lowest paths were then tried in DFT. The record gives one that runs downhill from the gas if there is one, and otherwise the lowest, preferring those without side reactions. Each saddle has a negative curvature in DFT, and was followed down on both sides. A lower path, or another reaction altogether, may exist. Any barrier between the gas and the path's start wasn't searched for in DFT. Beside those counts, a second search from 23 new starts, with another learned potential, offered DFT two further paths.", "zero_point_terms": "They are harmonic, from the vibrations of 10 atoms at and around the reacting bonds, with all the others held. DFT's are from central differences of 0.03 Å, which soften the turning of an X–H, so that a free H₂'s or HF's reads up to about 200i cm⁻¹. "}, "known_errors": ["This sort of step hasn't been checked against measurements. Where 17 saddles from the same search were set against experiments, mostly for small molecules on silicon and metals, r²SCAN+rVV10's energy from the gas was off by 0.38 eV on average (70% of their mean size), and too low in 16. These checks, and any counts of repeated searches, are from calculations in our DFT code, another code. The quickest 26 of 28 steps that were searched afresh in both codes had the same sort of outcome, though in one a search found only a part of the path. Their r²SCAN+rVV10 barriers and other energies differed by a mean 0.018 eV (under 2%), and by at most 0.05 eV but for two reaction energies (0.13 and 0.28 eV), whose searches probably found different products. The other 2 weren't compared.", "In a random 44 steps with a whole barrier, a harder search from another seed moved that by a mean 0.04 eV (3%), and lowered no highest saddle by over 0.05 eV, but in two it found only a barrier 0.3 or 0.5 eV (5 or 48%) higher. Of eight with a partial or stray path, it lowered one by 1.05 eV (75% of those barriers' mean). Of 11 with no barrier, it gave a saddle in one. ", "Energies are electronic ones, extrapolated to no smearing, with no zero-point, thermal or entropy terms and no spin–orbit coupling. They hold for this slab and coverage, and the slab's size wasn't varied for this case.", "A surface that earlier steps prepared may not be in its lowest form. "], "doubts": ["The alloy is modelled as ordered, with alternate cube planes of In and Ga, so that the two alternate along the face's chains.", "Some of these results are doubtful; see the notes after them."], "reacting_bonds": {"mechanism_searched": "The molecule's Cl is drawn towards Ga, but may end elsewhere. Its H goes to AsH.", "site_and_mechanism": "over two bonded atoms", "bonds_to_form": ["As49–H64"], "bonds_to_break": ["Cl63–H64"], "pairs_that_the_search_drew_together": ["Ga55–Cl63"], "bonds_free_to_break_or_stay": ["Ga55–As49"]}, "outcome": "One saddle was found on the path.", "values": [{"quantity": "barrier", "definition": "The energy of the saddle less that of the path's start.", "eV": {"r²SCAN+rVV10": 0.89, "HSE06-D3(BJ)": 0.95, "rev-vdW-DF2": 0.83, "RPBE": 0.85}, "agreement": "The slab's 3 methods with dispersion span 0.12 eV, or 13% of r²SCAN+rVV10's value.", "zero_point_term_to_add_eV": {"r²SCAN+rVV10": -0.07}}, {"quantity": "saddle's energy from the gas", "definition": "The energy of the saddle less that of the reactants apart. It's negative where the saddle lies below the gas's level.", "eV": {"r²SCAN+rVV10": 0.09, "HSE06-D3(BJ)": 0.16, "rev-vdW-DF2": 0.13, "RPBE": 0.62}, "agreement": "The slab's 3 methods with dispersion agree on the sign, and span 0.07 eV. RPBE, without dispersion, has the same sign as r²SCAN+rVV10.", "zero_point_term_to_add_eV": {"r²SCAN+rVV10": -0.05}}, {"quantity": "reverse barrier", "definition": "The energy of the saddle less that of the path's end.", "eV": {"r²SCAN+rVV10": 0.54, "HSE06-D3(BJ)": 0.6, "rev-vdW-DF2": 0.52, "RPBE": 0.58}, "agreement": "The slab's 3 methods with dispersion span 0.08 eV, or 15% of r²SCAN+rVV10's value.", "zero_point_term_to_add_eV": {"r²SCAN+rVV10": -0.08}}, {"quantity": "adsorption energy", "definition": "The energy of the path's start less that of the reactants apart. It's negative where the gas binds, before it reacts. Only places near the reacting sites were searched.", "eV": {"r²SCAN+rVV10": -0.81, "HSE06-D3(BJ)": -0.79, "rev-vdW-DF2": -0.7, "RPBE": -0.23}, "agreement": "The slab's 3 methods with dispersion agree on the sign, and span 0.11 eV, or 14% of r²SCAN+rVV10's value. RPBE, without dispersion, has the same sign as r²SCAN+rVV10.", "zero_point_term_to_add_eV": {"r²SCAN+rVV10": 0.02}}, {"quantity": "reaction energy", "definition": "The energy of the path's end less that of the reactants apart. It's negative where the step releases energy. The product is the minimum in which this path ends, and may not be the lowest.", "eV": {"r²SCAN+rVV10": -0.46, "HSE06-D3(BJ)": -0.44, "rev-vdW-DF2": -0.39, "RPBE": 0.03}, "agreement": "The slab's 3 methods with dispersion agree on the sign, and span 0.07 eV, or 15% of r²SCAN+rVV10's value.", "zero_point_term_to_add_eV": {"r²SCAN+rVV10": 0.03}}, {"quantity": "reaction energy to the lowest product found", "definition": "The energy of the same bond's splitting, to the lowest product found, which another step's search on this surface had reached, and DFT relaxed again here. No path to that product was calculated. This case's series take this value. Its route or site: over two bonded atoms. In it Ga44 is bonded to Cl63, As38, As35 and As47; As49 is bonded to H62, H64 and In52; Cl63 is bonded to Ga44 and In52; H64 is bonded to As49. The lowest product also has Ga44–As49 and As49–Ga55 parted, which its energy includes.", "eV": {"r²SCAN+rVV10": -0.59, "HSE06-D3(BJ)": -0.46, "rev-vdW-DF2": -0.59, "RPBE": -0.28}, "agreement": "The slab's 3 methods with dispersion agree on the sign, and span 0.13 eV, or 22% of r²SCAN+rVV10's value. RPBE, without dispersion, has the same sign as r²SCAN+rVV10."}], "rate_constants": {"about": "log₁₀ of rates in s⁻¹ over one saddle at one site, by harmonic transition-state theory. Each takes its method's energies, and r²SCAN+rVV10's quantum vibrations of the atoms that the zero-point terms cover, with those under 50 cm⁻¹ raised to that. The spread is that of the methods with dispersion. It isn't the whole error, since tunnelling, other paths, anharmonic motion and the other atoms' entropy are left out. None is given where a barrier is too low for the theory, or from a molecule that the method binds by under 3kT. They haven't been checked against measurements, and aren't rates of growth or etching.", "tables": [{"of": "From the gas over the saddle. It's for a free site and an ideal gas at 1 Torr, and holds while adsorbed molecules mostly desorb again. None is given where they would mostly fill the site.", "rates": [{"celsius": 250, "log10_per_second": {"r²SCAN+rVV10": 2.3, "HSE06-D3(BJ)": 1.6, "rev-vdW-DF2": 2.0, "RPBE": -2.8}, "spread_in_decades": 0.7}, {"celsius": 600, "log10_per_second": {"r²SCAN+rVV10": 2.6, "HSE06-D3(BJ)": 2.2, "rev-vdW-DF2": 2.4, "RPBE": -0.4}, "spread_in_decades": 0.4}]}, {"of": "From the path's start over the saddle. The molecule can desorb instead, so this doesn't rank gases by how readily they react.", "rates": [{"celsius": 25, "log10_per_second": {"r²SCAN+rVV10": -1.2, "HSE06-D3(BJ)": -2.2, "rev-vdW-DF2": -0.1, "RPBE": -0.4}, "spread_in_decades": 2.1}, {"celsius": 250, "log10_per_second": {"r²SCAN+rVV10": 5.0, "HSE06-D3(BJ)": 4.4, "rev-vdW-DF2": 5.6, "RPBE": 5.4}, "spread_in_decades": 1.2}, {"celsius": 600, "log10_per_second": {"r²SCAN+rVV10": 8.3, "HSE06-D3(BJ)": 7.9, "rev-vdW-DF2": 8.7, "RPBE": null}, "spread_in_decades": 0.8}]}, {"of": "Backwards from the path's end over the saddle.", "rates": [{"celsius": 25, "log10_per_second": {"r²SCAN+rVV10": 4.1, "HSE06-D3(BJ)": 3.2, "rev-vdW-DF2": 4.6, "RPBE": 3.4}, "spread_in_decades": 1.4}, {"celsius": 250, "log10_per_second": {"r²SCAN+rVV10": 7.5, "HSE06-D3(BJ)": 7.0, "rev-vdW-DF2": 7.8, "RPBE": 7.1}, "spread_in_decades": 0.8}, {"celsius": 600, "log10_per_second": {"r²SCAN+rVV10": 9.4, "HSE06-D3(BJ)": 9.1, "rev-vdW-DF2": 9.5, "RPBE": 9.1}, "spread_in_decades": 0.4}]}]}, "states": {"about": "All of these are r²SCAN+rVV10's, unless a key names another method. An atom's number is its place in the cell, and a bonded neighbour is any atom within about 1.3 times the sum of the covalent radii, which at a saddle can be a mere contact. Energies count from the surface before the step, with any arriving gas far away. An imaginary wavenumber is from DFT's curvature along a direction that the optimiser's model gave, so its size is roughly a lower limit. Stiff vibrations are the harmonic ones above 1300 cm⁻¹, of the atoms around the reacting bonds alone. A slab's gap and edges are those of the whole thin slab at its k-points, surface states and underside included, so they aren't the material's own. Those points omit Γ, so they can overstate even the slab's gap, and serve only to compare states. Where a molecule has no bound empty level, its LUMO is a state of its box. The dipole is the whole cell's, and is positive where its positive end is on top. Bader's charges are from VASP's smooth valence density, in basins that critic2 found, and in tests lay up to 0.23 e from those of our DFT code (about 6% of Si's, and 10% of H's). ", "in_order": [{"state": "the surface before the step", "is": "a minimum", "lengths_Å": {"Ga55–As49": 2.55}, "stiff_vibrations_per_cm": [2183], "bonded_neighbours_Å": {"As49": "H62 1.51, Ga44 2.47, Ga55 2.55, In52 2.63", "Ga55": "Cl61 2.20, As58 2.44, As46 2.47, As49 2.55"}, "bader_charges_e": {"As49": -0.29, "Ga55": 0.95}, "gap_eV": {"r²SCAN+rVV10": 1.65, "HSE06-D3(BJ)": 2.01}, "band_edges_from_the_vacuum_eV": {"r²SCAN+rVV10": {"highest_filled": -5.61, "lowest_empty": -3.96}, "HSE06-D3(BJ)": {"highest_filled": -5.77, "lowest_empty": -3.77}}, "dipole_e_Å": -0.19}, {"state": "the arriving gas", "is": "a molecule of HCl", "lengths_Å": {"Cl63–H64": 1.28}, "stiff_vibrations_per_cm": [2979], "bonded_neighbours_Å": {"Cl63": "H64 1.28", "H64": "Cl63 1.28"}, "bader_charges_e": {"Cl63": -0.3, "H64": 0.3}, "homo_lumo_gap_eV": {"r²SCAN+rVV10": 7.79, "HSE06-D3(BJ)": 8.3}}, {"state": "the path's start", "is": "a minimum", "energy_eV": -0.81, "lengths_Å": {"As49–H64": 3.4, "Cl63–H64": 1.41, "Ga55–Cl63": 4.45, "Ga55–As49": 2.5}, "stiff_vibrations_per_cm": [1493, 2180], "bonded_neighbours_Å": {"As49": "H62 1.51, Ga44 2.45, Ga55 2.50, In52 2.65", "Ga55": "Cl61 2.31, As58 2.44, As46 2.45, As49 2.50", "Cl63": "H64 1.41, In52 2.69", "H64": "Cl63 1.41"}, "bader_charges_e": {"As49": -0.31, "Ga55": 0.88, "Cl63": -0.47, "H64": 0.42, "sum over the atoms from the gas": -0.05}, "gap_eV": {"r²SCAN+rVV10": 1.67, "HSE06-D3(BJ)": 2.03}, "dipole_e_Å": -0.07, "other_bonds_since_the_reactants": "In52–Cl63 formed"}, {"state": "the saddle", "is": "a saddle", "energy_eV": 0.09, "lengths_Å": {"As49–H64": 1.77, "Cl63–H64": 1.65, "Ga55–Cl63": 4.3, "Ga55–As49": 2.54}, "angles_deg": {"Cl63–H64–As49": 172, "Ga55–As49–H64": 88}, "imaginary_wavenumber_per_cm": 528, "stiff_vibrations_per_cm": [2181], "bonded_neighbours_Å": {"As49": "H62 1.51, H64 1.77, Ga44 2.54, Ga55 2.54, In52 3.01", "Ga55": "Cl61 2.20, As58 2.42, As46 2.47, As49 2.54", "Cl63": "H64 1.65, In52 2.54", "H64": "Cl63 1.65, As49 1.77"}, "bader_charges_e": {"As49": -0.25, "Ga55": 0.94, "Cl63": -0.49, "H64": 0.17, "sum over the atoms from the gas": -0.33}, "gap_eV": {"r²SCAN+rVV10": 1.66, "HSE06-D3(BJ)": 2.01}, "dipole_e_Å": -0.32, "other_bonds_since_the_reactants": "In52–Cl63 formed"}, {"state": "the path's end", "is": "a minimum", "energy_eV": -0.46, "lengths_Å": {"As49–H64": 1.52, "Cl63–H64": 3.28, "Ga55–Cl63": 5.04, "Ga55–As49": 2.58}, "stiff_vibrations_per_cm": [2094, 2206], "bonded_neighbours_Å": {"As49": "H62 1.51, H64 1.52, Ga44 2.49, Ga55 2.58", "Ga55": "Cl61 2.18, As58 2.43, As46 2.46, As49 2.58", "Cl63": "In52 2.36", "H64": "As49 1.52"}, "bader_charges_e": {"As49": 0.21, "Ga55": 0.95, "Cl63": -0.59, "H64": -0.26, "sum over the atoms from the gas": -0.85}, "gap_eV": {"r²SCAN+rVV10": 1.67, "HSE06-D3(BJ)": 2.04}, "dipole_e_Å": -0.42, "other_bonds_since_the_reactants": "In52–Cl63 formed, and As49–In52 parted"}]}, "structures": {"about": "Positions in Å of the reacting groups and the atoms that hold them, with the vacuum along +z. The minima and saddles are r²SCAN+rVV10's. The slab is periodic in its plane, so two bonded atoms may be printed a cell apart.", "the path's start": "Ga44 10.30 3.53 12.45; As46 6.06 1.02 12.64; As49 9.35 2.36 14.37; In52 10.48 -0.03 14.45; Ga55 6.85 2.42 14.49; As58 6.13 4.68 15.03; Cl61 6.57 1.19 16.42; H62 9.83 3.16 15.56; Cl63 9.08 -0.80 16.62; H64 7.97 0.06 16.47", "the saddle": "Ga44 10.28 3.45 12.48; As46 6.09 1.07 12.64; As49 9.23 2.33 14.51; In52 10.68 -0.30 14.39; Ga55 6.70 2.48 14.58; As58 6.10 4.79 15.01; Cl61 6.09 1.35 16.36; H62 9.76 3.24 15.60; Cl63 9.20 -0.46 16.45; H64 9.12 0.92 15.57", "the path's end": "Ga44 10.32 3.53 12.42; As46 6.03 1.03 12.65; As49 9.17 2.65 14.45; In52 10.62 -0.79 14.67; Ga55 6.61 2.41 14.60; As58 6.09 4.74 15.01; Cl61 6.28 1.25 16.41; H62 9.60 3.61 15.53; Cl63 9.30 -1.38 16.53; H64 9.93 1.46 15.02"}, "notes_on_the_results": {"doubts": ["One of the potential's lowest adsorbed complexes reacted as DFT relaxed it, by this step or another, so there may be a way with no barrier."]}, "run_times": ["search for the lowest product with the learned potential PET-MAD and D3(BJ), 2 runs (62 to 64 atoms): 96 to 159 s each on 16 vCPUs (Intel Xeon).", "r²SCAN+rVV10 relaxation in VASP, with the learned potential PET-MAD choosing the steps, 10 runs (60 to 64 atoms): 775 to 8,433 s each on 32 vCPUs (AMD EPYC, Intel Xeon).", "r²SCAN+rVV10 single point in VASP, after a rough start in RPBE, 14 runs (60 to 64 atoms): 537 to 1,972 s each on 32 vCPUs (AMD EPYC, Intel Xeon).", "r²SCAN+rVV10 relaxation of a molecule in VASP, with the learned potential PET-MAD choosing the steps (2 atoms): 57 s on 8 vCPUs (AMD EPYC).", "r²SCAN+rVV10 single point of a molecule in VASP, after a rough start in RPBE (2 atoms): 91 s on 8 vCPUs (AMD EPYC).", "relaxations with the learned potential PET-MAD and D3(BJ) (62 atoms): 75 s on 8 vCPUs (AMD EPYC).", "search for the step's paths with the learned potential PET-MAD and D3(BJ) (64 atoms): 1,340 s on 16 vCPUs (Intel Xeon).", "starts for a second search with the learned potential PET-MAD and D3(BJ) (64 atoms): 146 s on 8 vCPUs (AMD EPYC).", "searches for saddles and their ends with a learned potential, and not DFT (64 atoms): 68 s on one shared H100.", "single points on a second search's paths with the learned potential PET-MAD and D3(BJ) (64 atoms): 22 s on 4 vCPUs (Intel Xeon).", "r²SCAN+rVV10 search for saddles and their ends in VASP, with the learned potential PET-MAD choosing the steps (64 atoms): 17,500 s on 32 vCPUs (AMD EPYC).", "r²SCAN+rVV10 relaxation in VASP, by BFGS steps (64 atoms): 3,857 s on 32 vCPUs (AMD EPYC).", "rev-vdW-DF2 single point in VASP, after a rough start in RPBE, 5 runs (62 to 64 atoms): 955 to 1,569 s each on 32 vCPUs (AMD EPYC, Intel Xeon).", "RPBE single point in VASP, after a rough start in RPBE, 5 runs (62 to 64 atoms): 536 to 912 s each on 32 vCPUs (AMD EPYC, Intel Xeon).", "HSE06-D3(BJ) single point in VASP, after a rough start in RPBE, 5 runs (62 to 64 atoms): 2,498 to 4,570 s each on 32 vCPUs (AMD EPYC, Intel Xeon).", "rev-vdW-DF2 single point of a molecule in VASP, after a rough start in RPBE (2 atoms): 48 s on 8 vCPUs (AMD EPYC).", "RPBE single point of a molecule in VASP, after a rough start in RPBE (2 atoms): 26 s on 8 vCPUs (AMD EPYC).", "HSE06-D3(BJ) single point of a molecule in VASP, after a rough start in RPBE (2 atoms): 37 s on 8 vCPUs (AMD EPYC).", "r²SCAN+rVV10 force constants by finite differences in VASP, 4 runs (62 to 64 atoms): 7,164 to 15,582 s each on 32 vCPUs (AMD EPYC, Intel Xeon).", "r²SCAN+rVV10 force constants by finite differences in VASP (2 atoms): 359 s on 8 vCPUs (AMD EPYC)."]}